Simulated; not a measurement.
{"formula": "AgPbF6", "space_group": "P-1", "property": "orbital make-up of the electronic states", "method": {"name": "r²SCAN, with Löwdin's projections of the states", "program": "our DFT code", "known_error": "In our tests on 61 crystals, our DFT code and VASP agreed within 0.05 eV on a centre and 1 point on a share nine times in ten, but another choice of orbitals often changes a share by 10 to 60% of itself, and typically moves a centre by 0.1 eV, or by 0.3 for an early metal's d and 0.7 for a metal's p."}, "notes": ["Our DFT code projects the states on free atoms' orbitals, made orthogonal by Löwdin's method, and our own script averages over energy, so counts and shares are approximate.", "A shell's centre is the mean energy of the middle 80% of its filled states, over all its element's atoms, and its marks are the means around their 10% and 90% points. Its count includes its share of the bonds, so a formally empty shell has one too.", "What a shell has below the lowest energy that is counted, as in the 2s bands of N, O and F, is left out, so its count can be short.", "Energies are from the valence-band top, and states are counted down to −12 eV, or −17 for Pb 6s. A shell may have gaps between its marks, so its centre is a mean and needn't be a level. Weight in a distant band can pull a mark far out, and the centre too.", "The shares of the highest filled and the lowest empty state are means over any states that are degenerate with them. Those within 0.3 eV can differ, since a flatter band nearby can outweigh that state.", "The rest of the states lies in shells that aren't named, such as most elements' outer s, or in no orbital, as between the atoms. Most metals' empty p shells aren't projected on, so their neighbours' counts and shares take in part of that weight.", "These states are calculated without spin–orbit coupling, which would split Pb 6p.", "The remaining notes are on the crystal's structure and ground state.", "r²SCAN can choose the wrong magnetic order, or give one to a crystal that really has none."], "caution": "The crystal's structure or ground state is in some doubt; see the notes after the results.", "values": {"filled_shells": {"Ag 4d": {"electrons_per_atom": 9.2, "centre_eV": -2.21, "lower_mark_eV": -4.6, "upper_mark_eV": -0.4}, "Pb 6s": {"electrons_per_atom": 0.8, "centre_eV": -7.45, "lower_mark_eV": -7.6, "upper_mark_eV": -5.0}, "Pb 6p": {"electrons_per_atom": 0.6, "centre_eV": -4.14, "lower_mark_eV": -5.3, "upper_mark_eV": -2.2}, "F 2p": {"electrons_per_atom": 5.6, "centre_eV": -2.87, "lower_mark_eV": -4.9, "upper_mark_eV": -1.5}}, "shares_within_0.3_eV_of_the_valence_band_top_percent": {"Ag 4d": 57, "F 2p": 39, "the rest": 3}, "shares_within_0.3_eV_of_the_conduction_band_bottom_percent": {"Ag 4d": 59, "F 2p": 35, "Pb 6s": 2, "Pb 6p": 1, "the rest": 3}, "shares_of_the_highest_filled_state_percent": {"Ag 4d": 55, "F 2p": 41, "the rest": 3}, "shares_of_the_lowest_empty_state_percent": {"Ag 4d": 58, "F 2p": 34, "Pb 6s": 3, "Pb 6p": 1, "the rest": 3}}, "structure": {"cell": {"a": 5.189, "b": 5.221, "c": 5.785, "alpha": 88.93, "beta": 65.84, "gamma": 61.49}, "sites": [["Ag", "1a", 0, 0, 0], ["Pb", "1g", 0, 0.5, 0.5], ["F", "2i", 0.1368, 0.1096, 0.2613], ["F", "2i", 0.1702, 0.2424, 0.7484], ["F", "2i", 0.4539, 0.4332, 0.2724]], "relaxed_in": "r²SCAN", "starting_structure": "a calculated one from the Materials Project"}, "ground_state": {"method": "r²SCAN", "program": "our DFT code", "energy_above_hull_meV_per_atom": 2, "magnetic_order": "antiferromagnetic"}, "notes_on_the_results": {"notes": ["The remaining notes are on the crystal's structure and ground state.", "Without a U, the gap in r²SCAN of a compound with moments on an open d shell can be several times too narrow."]}, "run_times": {"this_property": ["Our DFT code, r²SCAN single point with density of states (16 atoms, 80 k-points, 792-point k-mesh for the density of states, spin-polarised): 97 s on 16 vCPUs (Intel Xeon)."]}}